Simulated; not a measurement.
{"formula": "NaV5Se8", "space_group": "Cm", "property": "electric field gradients and quadrupole couplings", "method": {"name": "r²SCAN", "program": "dft", "known_error": "In our tests on 74 crystals, none a known magnet or with a U, 83 quadrupole couplings lay typically 10% from the measured ones, but small ones can be far off, and in four salts with nearly degenerate d orbitals Fe's Mössbauer splittings were mostly 1.6 to 3 times too large."}, "notes": ["The gradients are for atoms at rest. Vzz is the tensor's principal value of largest size. A coupling is the size of eQVzz/h, for the isotope's tabulated quadrupole moment Q (Stone, IAEA, INDC(NDS)-0833, 2021). A site's number counts its element's sites in the structure's order.", "The gradients are those of the magnetic state, whose order, uneven filling of the orbitals or slight distortion can give a site a gradient or an asymmetry that the structure's symmetry forbids. Where it makes a site's atoms differ, the largest is given. An NQR line leaves out the hyperfine field of that order, which would split it.", "The remaining notes are on the crystal's structure and ground state.", "r²SCAN can choose the wrong magnetic order, or give one to a crystal that really has none."], "caution": "Some of these results are doubtful; see the notes after them.", "structure": {"cell": {"a": 18.934, "b": 3.66, "c": 8.848, "beta": 106.43}, "sites": [["Na", "2a", 0, 0, 0], ["V", "2a", 0.1284, 0, 0.465], ["V", "2a", 0.1811, 0, 0.8384], ["V", "2a", 0.4628, 0, 0.5018], ["V", "2a", 0.7581, 0, 0.138], ["V", "2a", 0.8268, 0, 0.5251], ["Se", "2a", 0.0476, 0, 0.6464], ["Se", "2a", 0.2373, 0, 0.3393], ["Se", "2a", 0.3075, 0, 0.0021], ["Se", "2a", 0.395, 0, 0.7042], ["Se", "2a", 0.5494, 0, 0.3046], ["Se", "2a", 0.6318, 0, 0.9805], ["Se", "2a", 0.713, 0, 0.65], ["Se", "2a", 0.8946, 0, 0.3269]], "relaxed_in": "r²SCAN", "starting_structure": "a guess, made by putting other elements into another crystal's structure, and relaxing or resizing it with learned potentials"}, "values": {"sites": {"Na": {"Vzz_1e21_V_per_m2": -0.28, "asymmetry": 0.53, "Vzz_axis": "at 83° to its shortest bond (to Se)", "isotope": "23Na", "quadrupole_coupling_size_MHz": 0.715, "highest_NQR_line_MHz": 0.374}, "V1": {"Vzz_1e21_V_per_m2": -6.19, "asymmetry": 0.56, "isotope": "51V", "quadrupole_coupling_size_MHz": 7.78, "highest_NQR_line_MHz": 1.61}, "V2": {"Vzz_1e21_V_per_m2": 2.04, "asymmetry": 0.41, "isotope": "51V", "quadrupole_coupling_size_MHz": 2.56, "highest_NQR_line_MHz": 0.54}, "V3": {"Vzz_1e21_V_per_m2": 3.37, "asymmetry": 0.37, "isotope": "51V", "quadrupole_coupling_size_MHz": 4.24, "highest_NQR_line_MHz": 0.895}, "V4": {"Vzz_1e21_V_per_m2": 3.05, "asymmetry": 0.47, "isotope": "51V", "quadrupole_coupling_size_MHz": 3.84, "highest_NQR_line_MHz": 0.803}, "V5": {"Vzz_1e21_V_per_m2": 2.32, "asymmetry": 0.45, "isotope": "51V", "quadrupole_coupling_size_MHz": 2.92, "highest_NQR_line_MHz": 0.613}, "Se1": {"Vzz_1e21_V_per_m2": 8.09, "asymmetry": 0.31}, "Se2": {"Vzz_1e21_V_per_m2": 3.83, "asymmetry": 0.98}, "Se3": {"Vzz_1e21_V_per_m2": -7.47, "asymmetry": 0.13}, "Se4": {"Vzz_1e21_V_per_m2": -4.12, "asymmetry": 0.83}, "Se5": {"Vzz_1e21_V_per_m2": -3.59, "asymmetry": 0.66}, "Se6": {"Vzz_1e21_V_per_m2": -5.54, "asymmetry": 0.05}, "Se7": {"Vzz_1e21_V_per_m2": -3.96, "asymmetry": 0.66}, "Se8": {"Vzz_1e21_V_per_m2": 5.06, "asymmetry": 0.51}}}, "ground_state": {"method": "r²SCAN", "program": "dft", "energy_above_hull_meV_per_atom": 19, "magnetic_order": "ferromagnetic"}, "notes_on_the_results": {"notes": ["Where the asymmetry is near 1, Vzz's sign and axis say little.", "The remaining notes are on the crystal's structure and ground state.", "The crystal's relaxation began in space group C2/m with 14 atoms in the primitive cell, and didn't keep that symmetry.", "Calculated moments can open a gap as narrow as this crystal's in one that is really a metal, as r²SCAN's do in TaSe₂, though a real gap may also be wider."]}, "run_times": {"this_property": ["r²SCAN single point with electric field gradients (14 atoms, 150 k-points, spin-polarised): 1.9 min on 16 vCPUs (Intel Xeon)."]}}